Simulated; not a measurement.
{"formula": "AgTiO3", "space_group": "P-1", "property": "band gap and magnetic moments under pressure", "method": {"name": "r²SCAN, from cells of slightly less and more volume with the shape and atoms relaxed, at 0 K", "program": "dft", "known_error": "In our tests of r²SCAN on nine mostly stiff crystals without moments, the gap's dE/d ln V was on average 1.0 eV from the measured one and its dE/dP 7 meV per GPa, though a soft crystal's error per GPa can be many times that, and those tests say nothing of a magnet's slopes."}, "notes": ["The remaining notes are on the crystal's structure and ground state.", "r²SCAN can choose the wrong magnetic order, or give one to a crystal that really has none."], "caution": "The crystal's structure or ground state is in some doubt; see the notes after the results.", "values": {"gap_slope_with_pressure_meV_per_GPa": -27.2, "gap_slope_with_log_volume_eV": 2.64, "least_direct_gap_slope_with_log_volume_eV": 1.93, "log_moment_slope_with_log_volume": 0.37, "hydrostatic_bulk_modulus_GPa": 96.8}, "structure": {"cell": {"a": 3.615, "b": 8.145, "c": 8.809, "alpha": 104.51, "beta": 97.93, "gamma": 93.44}, "sites": [["Ag", "1a", 0, 0, 0], ["Ag", "1h", 0.5, 0.5, 0.5], ["Ag", "2i", 0.0296, 0.8595, 0.5793], ["Ti", "2i", 0.2184, 0.5605, 0.8648], ["Ti", "2i", 0.37, 0.7762, 0.2237], ["O", "2i", 0.1379, 0.2895, 0.7763], ["O", "2i", 0.1912, 0.595, 0.6709], ["O", "2i", 0.2956, 0.7803, 0.0025], ["O", "2i", 0.2846, 0.499, 0.1071], ["O", "2i", 0.4169, 0.0048, 0.3077], ["O", "2i", 0.4721, 0.7293, 0.4544]], "relaxed_in": "r²SCAN", "starting_structure": "a calculated one from the Alexandria database"}, "ground_state": {"method": "r²SCAN", "program": "dft", "energy_above_hull_meV_per_atom": 61, "band_gap_eV": 0.27, "magnetic_order": "antiferromagnetic"}, "notes_on_the_results": {"notes": ["With 1% less and more volume (steps of 0.01 in ln V), and the shape and atoms relaxed, in the same magnetic order, the pressure changes by +0.98 and −0.96 GPa, which is a bulk modulus of 96.8 GPa. Each 1% of volume changes a by 0.07%, b by 0.59% and c by 0.46%, and the angles too.", "The r²SCAN gap changes by −28 meV when squeezed and by +24 meV when stretched, so dE/d ln V is 2.64 eV and dE/dP is −27.2 meV per GPa.", "The least direct gap changes by −19 meV when squeezed and by +20 meV when stretched, so its dE/d ln V is 1.93 eV and its dE/dP is −19.9 meV per GPa.", "The integral of the spin density's size, which is 0.06 μB per atom, changes by −0.37% when squeezed and by +0.37% when stretched, so d ln m/d ln V is 0.37.", "The remaining notes are on the crystal's structure and ground state.", "In r²SCAN, a gap as narrow as this crystal's is often half the real one, or less."]}, "run_times": {"this_property": ["r²SCAN relaxation in a fixed cell, 11 runs (40 atoms, 80 k-points, spin-polarised): from 99 s (2 steps) to 3.8 min (6 steps) on 16 vCPUs (AMD EPYC), summing to 31 min.", "r²SCAN single point with band energies, 3 runs (40 atoms, 80 k-points, spin-polarised): from 2.0 min (bands at 158 k-points) to 2.5 min (bands at 179 k-points) on 16 vCPUs (AMD EPYC), summing to 6.7 min.", "Together these used 10 vCPU-hours."]}}